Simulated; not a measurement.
{"formula": "Ba2CuUS5", "space_group": "Cmc2_1", "property": "relaxed structure and formation energy", "method": {"name": "r²SCAN+rVV10", "program": "dft", "known_error": "On compounds of Pa to Cm in our tests, with or without rVV10, it missed over 50 measured formation enthalpies by 0.07 to 0.08 eV per atom and 147 volumes by 2.2% on average. Its competing phases and elements may have used any of our builds. Put on one zero, their energies agreed within 0.13 meV per atom in nine of ten, but about one magnetic run in fifty ended in another state."}, "notes": ["A learned potential took the relaxation's first steps, and DFT finished it. No distortion of lower symmetry was looked for, except any that an order of spins or orbitals brings, so the crystal may be unstable against one.", "The values with spin–orbit coupling rest on a further run, with no atom moved and the spins started along c. All the others leave it out. With Pa to Cm we haven't tested the coupling's effect on the formation energy against measurement, and it can differ much between functionals and between programs.", "The hull is built from a list of measured and predicted phases of these elements, in the same method. Most of those were relaxed by a learned potential and then loosely by DFT, which in a few left the potential's cell as it was.", "In our tests the cohesive energies of 22 transition metals missed by 0.4 eV per atom on average, and a compound carries its elements' errors in proportion.", "In our tests the cohesive energies of Th to Cm missed by up to 1 eV per atom.", "A label such as Ba1 counts that element's sites, in the structure's order.", "The formation energy is relative to bcc Ba, fcc Cu, α-U and orthorhombic S₈.", "Our list of phases has no other structure of this formula, so none was compared.", "A partly filled 5f shell has several states in r²SCAN, and a calculation can end in one that is up to 0.1 eV per atom above the lowest, with another gap and another ranking of the magnetic orders.", "The moments on uranium are the spins alone, without the orbital moment, which opposes the spin and is usually as large or larger. The real moments on uranium, and their order, may be quite different, or they may vanish.", "Uranium has no stable isotope, so this crystal is radioactive.", "Its gap is called direct or indirect in the zone of the magnetic cell, which is twice as large as the crystal's primitive cell and folds its bands. r²SCAN puts the filled 5f levels of uranium too high and the empty ones too low, so the real gap may be much wider than r²SCAN's.", "Its band edges weren't searched for again with spin–orbit coupling, so its gap with that may be too wide. Its two gaps alone don't show whether spin–orbit coupling has inverted the bands.", "r²SCAN+rVV10 can choose the wrong magnetic order, or give one to a crystal that really has none."], "structure": {"cell": {"a": 4.103, "b": 17.442, "c": 12.753}, "sites": [["Ba", "4a", 0, 0.1133, 0], ["Ba", "4a", 0, 0.1171, 0.361], ["Cu", "4a", 0, 0.4355, 0.2676], ["U", "4a", 0, 0.1935, 0.6735], ["S", "4a", 0, 0.0481, 0.6772], ["S", "4a", 0, 0.3004, 0.0358], ["S", "4a", 0, 0.3057, 0.3126], ["S", "4a", 0, 0.3409, 0.6794], ["S", "4a", 0, 0.4999, 0.4218]], "relaxed_in": "r²SCAN+rVV10", "before_relaxation": {"source": "a calculated one from the Alexandria database", "space_group": "Cmc2_1", "cell": {"a": 4.108, "b": 17.903, "c": 12.895}, "sites": [["Ba", "4a", 0, 0.1138, 0], ["Ba", "4a", 0, 0.1174, 0.3679], ["Cu", "4a", 0, 0.4293, 0.2653], ["U", "4a", 0, 0.1982, 0.6762], ["S", "4a", 0, 0.057, 0.6736], ["S", "4a", 0, 0.2972, 0.0394], ["S", "4a", 0, 0.3026, 0.3139], ["S", "4a", 0, 0.3425, 0.6826], ["S", "4a", 0, 0.4971, 0.4158]]}}, "values": {"formation_energy_eV_per_atom": -1.821, "energy_above_hull_meV_per_atom": 7, "cohesive_energy_eV_per_atom": 5.15, "band_gap_eV": 0.2, "gap_is_direct": false, "least_direct_gap_eV": 0.29, "density_g_per_cm3": 5.36, "volume_Å3_per_atom": 25.35, "magnetic_order": "antiferromagnetic", "kind_of_order_is_decided_in_this_method": true, "net_moment_μB_per_formula_unit": 0.0, "formation_energy_with_spin_orbit_eV_per_atom": -1.83, "band_gap_with_spin_orbit_eV": 0.11, "dimensions_of_bonding": 3, "is_polar": true, "nearest_neighbours_Å": {"Cu–S": 2.27, "U–S": 2.54, "Ba–S": 3.0}, "neighbours": {"Ba1 and Ba2": "8 S at 3.00 to 3.71 Å [1 more S at 4.21 to 4.27 Å]", "Cu": "4 S (1 at 2.27, 1 at 2.34 and 2 at 2.37 Å) and 2 U at 3.27 Å [CuS₄ tetrahedron, angles 104 to 120°]", "U": "6 S at 2.54 to 2.71 Å and 2 Cu at 3.27 Å [US₆ octahedron, angles 81 to 99°]", "S1": "2 Cu at 2.37 Å, 1 U at 2.54 Å and 2 Ba at 3.61 and 3.71 Å", "S2": "2 U at 2.70 Å (99° apart) and 3 Ba (1 at 3.30 and 2 at 3.35 Å)", "S3": "1 Cu at 2.34 Å, 2 U at 2.71 Å and 3 Ba (1 at 3.35 and 2 at 3.45 Å)", "S4": "1 U at 2.57 Å and 4 Ba at 3.18 Å", "S5": "1 Cu at 2.27 Å and 4 Ba (2 at 3.00 and 2 at 3.02 Å)"}, "shortest_distances_of_other_pairs_Å": {"Ba–Cu": 3.7}, "lowest_mixture_of_other_formulas": [{"formula": "Ba2Cu2US5", "space_group": "C2/m", "share_of_atoms": 0.556, "formation_energy_eV_per_atom": -1.712, "structure_is_from": "the Materials Project"}, {"formula": "Ba2US6", "space_group": "P4_2/nmc", "share_of_atoms": 0.25, "formation_energy_eV_per_atom": -1.781, "structure_is_from": "the Materials Project"}, {"formula": "Ba2US4", "space_group": "Pbam", "share_of_atoms": 0.194, "formation_energy_eV_per_atom": -2.22, "structure_is_from": "Alexandria"}], "energy_above_that_mixture_meV_per_atom": 7}, "notes_on_the_results": {"notes": ["Through its 8 S, Ba1 shares faces with 3 Ba, edges with 3 Ba, 2 Cu and 3 U, and corners with 4 Ba, 2 Cu and 3 U. Through its 8 S, Ba2 shares faces with 3 Ba, edges with 3 Ba, 2 Cu and 3 U, and corners with 4 Ba, 1 Cu and 3 U. Through its 4 S, Cu shares edges with 4 Ba and 2 U, and corners with 3 Ba and 2 Cu (Cu–S–Cu 120°). Through its 6 S, U shares edges with 6 Ba, 2 Cu and 2 U, and corners with 6 Ba."]}, "run_times": {"relaxation_and_ground_state": ["The learned potential PET-OMat, first guess at the structure, which DFT may not use (18 atoms): 12 s on 4 vCPUs (Intel Xeon).", "r²SCAN+rVV10 single point (18 atoms, 24 k-points, spin-polarised): 57 s on 4 vCPUs (Intel Xeon).", "r²SCAN+rVV10 single point, 12 runs: from 14 s (18 atoms, 120 k-points, light settings) to 2.8 min (36 atoms, 96 k-points, spin-polarised) on 16 vCPUs, summing to 14 min.", "r²SCAN+rVV10 relaxation, 2 runs (spin-polarised): 6.2 min (18 atoms, 120 k-points, 11 steps) and 11 min (36 atoms, 24 k-points, 7 steps) on 16 vCPUs.", "r²SCAN+rVV10 single point with band energies, 3 runs (36 atoms, spin-polarised): from 85 s (12 k-points, bands at 11 k-points) to 5.2 min (96 k-points, bands at 78 k-points) on 16 vCPUs (Intel Xeon), summing to 11 min.", "r²SCAN+rVV10+SOC single point with band energies (36 atoms, 12 k-points, bands at 11 k-points): 2.5 min on 16 vCPUs (Intel Xeon).", "Together these used 12 vCPU-hours."]}}